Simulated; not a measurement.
{"formula": "SrAu2Sb2", "space_group": "P2_1/m", "property": "Mössbauer parameters", "of": {"nucleus": "121Sb"}, "method": {"name": "r²SCAN+rVV10", "program": "dft", "known_error": "In our tests its isomer shifts missed 16 measured ones by 0.5 mm/s on average, and its quadrupole couplings missed 83 measured ones of various elements, three of them Sb's, by 10% in the median."}, "notes": ["The parameters are for atoms at rest. Velocities are for the γ ray of 37.13 keV. The coupling is eQVzz, for the ground level's tabulated quadrupole moment Q of −543 mb (Stone, IAEA, INDC(NDS)-0833, 2021). A site's number counts its element's sites in the structure's order.", "The isomer shift is against InSb, from the density at the nucleus by a straight line that is fitted to the measured shifts of 16 sites. In our tests that line put InSb itself at +0.47 mm/s, and not at zero. How well it ranks similar crystals hasn't been tested.", "Spin–orbit coupling is left out, which can move the gradients at and beside Au and Sb. In our tests it moved some heavy elements' by next to nothing, and Bi's in Bi₂Se₃ by over half."], "structure": {"cell": {"a": 4.868, "b": 4.617, "c": 11.288, "beta": 91.14}, "sites": [["Sr", "2e", 0.2184, 0.25, 0.2408], ["Au", "2e", 0.2389, 0.25, 0.6419], ["Au", "2e", 0.8226, 0.25, 0.003], ["Sb", "2e", 0.3219, 0.25, 0.8749], ["Sb", "2e", 0.7444, 0.25, 0.5037]], "relaxed_in": "r²SCAN+rVV10", "starting_structure": "a calculated one, made by putting other elements into a structure from the Materials Project or the Crystallography Open Database and relaxing it with the learned potential PET-OMat"}, "values": {"sites": {"Sb1": {"isomer_shift_mm_per_s": 0.7, "quadrupole_coupling_mm_per_s": 2.44, "Vzz_1e21_V_per_m2": -5.56, "asymmetry": 0.32, "Vzz_axis": "at 65° to its shortest bond (to Au)"}, "Sb2": {"isomer_shift_mm_per_s": -2.39, "quadrupole_coupling_mm_per_s": 9.32, "Vzz_1e21_V_per_m2": -21.3, "asymmetry": 0.29, "Vzz_axis": "along c"}}, "mean_isomer_shift_mm_per_s": -0.84}, "ground_state": {"method": "r²SCAN+rVV10", "program": "dft", "energy_above_hull_meV_per_atom": 43, "magnetic_order": "none"}, "notes_on_the_results": {"notes": ["By Löwdin's projections, Sb1's valence shell holds 1.62 s and 3.78 p electrons, of which the p orbital along the axis of Vzz holds 1.30 electrons, and the two across it 1.24 each on average; Sb2's valence shell holds 1.77 s and 3.49 p electrons, of which the p orbital along the axis of Vzz holds 1.34 electrons, and the two across it 1.08 each on average. These counts move charge from anions to cations, so they compare only between sites with like neighbours, and to about 0.03 electron. In our tests such counts followed large changes of a gradient, but not always those of about 10%. In a few test crystals an s electron was worth about −19 mm/s of shift, and a p electron +1."]}, "run_times": {"this_property": ["r²SCAN+rVV10 single point with electric field gradients, 2 runs (10 atoms): 23 s (720 k-points) and 42 s (1,560 k-points) on 16 vCPUs (AMD EPYC).", "r²SCAN+rVV10 single point (10 atoms, 360 k-points): 23 s on 16 vCPUs (AMD EPYC).", "Together these used 23 vCPU-minutes."]}}